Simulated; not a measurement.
{"formula": "SrLuCuS3", "space_group": "Cmcm", "property": "point defect", "of": {"defect": "F on S's site", "site": ["S", "8f", 0, 0.3653, 0.5648]}, "method": {"name": "HSE06 supercell at one k-point, with the atoms held where r²SCAN left them after a search in PBEsol, and corrected for its size", "program": "VASP 6.6.1, with our DFT code for the band gap and the permittivities, and pydefect 0.10.1 for the correction"}, "notes": ["Only the nearest neighbours are listed, so longer bonds may be left out.", "A shallow level's depth isn't the hybrid's own, since the model takes its mass and permittivity from the study in r²SCAN.", "The remaining notes are on the crystal's structure and ground state.", "r²SCAN puts Cu's and Ag's filled d levels too high, so such a compound's gap is typically 0.6 to 1.1 eV too narrow, and can close."], "caution": "Some of these results are doubtful; see the notes after them.", "structure": {"cell": {"a": 3.889, "b": 12.977, "c": 10.01}, "sites": [["Sr", "4c", 0, 0.2518, 0.25], ["Lu", "4a", 0, 0, 0], ["Cu", "4c", 0, 0.5283, 0.25], ["S", "4c", 0, 0.9256, 0.25], ["S", "8f", 0, 0.3653, 0.5648]], "relaxed_in": "r²SCAN", "starting_structure": "a measured one from the Crystallography Open Database"}, "values": {"host_band_gap_eV": 2.27, "stable_charges": [1, 0], "transition_levels": [{"charges": "+1/0", "above_valence_band_eV": 2.23, "below_conduction_band_eV": 0.04, "kind": "shallow donor"}]}, "ground_state": {"method": "r²SCAN", "program": "our DFT code", "energy_above_hull_meV_per_atom": 0, "magnetic_order": "none"}, "notes_on_the_results": {"notes": ["Charges from +1 to −1 were calculated, in a supercell of 60 atoms whose images lie 10.0 Å apart. There, at one mean-value k-point, away from Γ, VASP relaxed 13 defect structures with PBEsol, and then, with r²SCAN, the best at each charge that the defect held. A relaxation stops, often at its first step in the second functional, once it is predicted to gain under 4 meV more in the first or 8 meV in the second, and that gain is counted. One that runs out of steps may have up to 50 meV left. The size correction (after Kumagai and Oba) uses a static permittivity of 11.7 to 17.7 by axis. Of two sites it is on the one that is lowest at a charge of +1, by 0.26 eV in PBEsol. Its other charges were started only there, and on another site its levels may differ.", "VASP then ran HSE06 on four of the defect's structures and on the perfect cell, with the atoms held. Those are the states that were stable in r²SCAN or might become so, and the hybrid hasn't tested any other charge. The valence-band top is the perfect cell's highest level, moved by r²SCAN's step from its k-point to the true top, and the gap of 2.3 eV is HSE06's by our DFT code.", "As the Fermi level rises through the gap, the defect's charge goes from +1 to 0. (+1/0) is shallow: no deeper state of its electron was found, and a hydrogen-like model with a calculated band mass of 0.58 free-electron masses binds it by roughly 0.038 eV. No negative state was found to be stable in the gap (though the crossing (+1/−1) lies only 0.16 eV inside the conduction band).", "Counting from the valence-band top, the study from r²SCAN's energies, in the same gap, has (+1/0) shallow, about 0.038 eV from the conduction-band bottom by a hydrogen-like model.", "At a charge of +1, it has 2 Lu at 2.27 Å and 1 Cu at 2.60 Å, where S had 1 Cu at 2.31 Å, 2 Lu at 2.69 Å and 2 Sr at 3.09 Å (of which 2 Sr are now 3.72 Å away), and lies 0.6 Å off the site.", "These further numbers aren't settled. Another state at a charge of 0 isn't counted, since some of the charge is in a band. If it is counted, then by HSE06's own states, at +1, 0 and −1, (+1/0) lies 0.16 eV inside the conduction band. The energy of so spread an electron depends on the cell. At its one k-point, the perfect crystal's lowest empty level lies 0.37 eV above the conduction-band bottom, and the electron gains up to 0.10 eV by exchange with itself.", "The remaining notes are on the crystal's structure and ground state.", "An estimate puts this formula's other structure higher. It rests on a stored DFT result in our DFT code's r²SCAN+rVV10, shifted by a fit to the scale of our DFT code's r²SCAN. Only the shift depends on a structure that a learned potential relaxed."], "on_the_method": {"known_error": "Twenty donors' levels were 0.13 eV from measured ones on average, but the eight deeper than 0.1 eV were 0.3 off and the worst 1.2."}}, "run_times": {"this_property": ["Our DFT code, r²SCAN single point (12 atoms, 48 k-points): 11 s on 4 vCPUs (Intel Xeon).", "Our DFT code, HSE06 single point (12 atoms, 48 k-points): 44 s on 16 vCPUs (AMD EPYC).", "Our DFT code, r²SCAN single point with band energies (12 atoms, 96 k-points, bands at 4 k-points): 18 s on 4 vCPUs (Intel Xeon).", "Our DFT code, r²SCAN DFPT Γ-point phonons, permittivity and Born charges with their ground state (12 atoms, 81 k-points, further k-points of its own for the field's response): 51 s on 16 vCPUs (AMD EPYC).", "pydefect, finite-size charge corrections, 14 runs: 2 to 4 s each on 4 vCPUs, summing to 40 s.", "Its runs, timed or not, include those on the perfect crystal, and the semilocal search for the defect's structures."]}}